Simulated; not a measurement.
{"formula": "TiNbPt2", "space_group": "P4/mmm", "property": "Bader charges", "method": {"name": "r²SCAN, with Bader's analysis of the density", "program": "our DFT code", "known_error": "In our tests on over 100 crystals, our DFT code's and VASP's mean charges of an element differed by 0.01 e in the median, and by about 0.3 e at most, in perchlorates, where our DFT code's match a calculation with all the electrons."}, "notes": ["A Bader charge is not an oxidation state: in a salt it's usually smaller, and in an alloy it also counts how the atoms share the space.", "Our own script averages the atoms' charges, and gives any maximum of the density on a bond between two like atoms of a non-metal or metalloid to those atoms.", "Electrons between the atoms, as in an electride, count as an atom's unless the density has a maximum there.", "The values leave out spin–orbit coupling.", "The remaining notes are on the crystal's structure and ground state.", "r²SCAN can give a metal moments that are too large, or that the real one lacks, and can choose the wrong order."], "caution": "The crystal's structure or ground state is in some doubt; see the notes after the results.", "values": {"mean_charges_e": {"Ti": 1.41, "Nb": 1.12, "Pt": -1.26}, "mean_basin_volumes_Å3": {"Ti": 9.8, "Nb": 13.3, "Pt": 20.0}}, "structure": {"cell": {"a": 2.805, "c": 8.009}, "sites": [["Ti", "1a", 0, 0, 0], ["Nb", "1b", 0, 0, 0.5], ["Pt", "2h", 0.5, 0.5, 0.2433]], "relaxed_in": "r²SCAN", "starting_structure": "a calculated one from the Alexandria database"}, "ground_state": {"method": "r²SCAN", "program": "our DFT code", "energy_above_hull_meV_per_atom": 13, "magnetic_order": "ferromagnetic", "kind_of_order_is_decided_in_this_method": false}, "notes_on_the_results": {"notes": ["The remaining notes are on the crystal's structure and ground state.", "The magnetic order is undecided, since the lowest states are too close to rank with confidence."]}, "run_times": {"this_property": ["Our DFT code, r²SCAN single point with Bader charges (4 atoms, 3,456 k-points, spin-polarised): 71 s on 4 vCPUs (AMD EPYC)."]}}